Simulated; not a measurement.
{"formula": "SrCa4Pd", "space_group": "Immm", "property": "optical response and colour of a metal", "method": {"name": "r²SCAN", "program": "dft", "known_error": "In our tests on 21 metals, its reflectance near 633 nm missed the measured one by 4 percentage points in the median, but by 19 to 28 in copper, TiN and AuAl₂, and in an earlier test by 38 in VN."}, "notes": ["The spectrum is that of independent particles, without local fields or spin–orbit coupling. The free electrons' damping isn't calculated, but taken as 0.1 eV. The transitions between bands are smeared by 0.1 eV, and their lifetimes, which would smooth peaks and dips, are left out.", "A reflectance is a flat surface's at normal incidence, and the colour is that of its mirror reflection in daylight. They and ε are means over polarisations. The film is free-standing and has that mean ε, and the sunlight is AM1.5G. The sphere is far smaller than the wavelength, and a value for a range is a mean over photon energy.", "The lowest plasmon is taken as the first energy at which ε₁ rises through zero with an ε₂ under 2, or under 5 if that zero is sharp. The strongest peak of energy loss can lie far higher."], "values": {"unscreened_plasma_energy_of_free_electrons_eV": 2.65, "least_unscreened_plasma_energy_over_polarisations_eV": 2.46, "polarisation_of_plasmon_and_onset": "along a", "lowest_plasmon_eV": 4.48, "interband_onset_eV": null, "width_of_clear_window_above_plasmon_eV": 0.0, "reflectance_percent": {"450 nm": 54, "550 nm": 67, "633 nm": 73, "650 nm": 75}, "permittivity_at_633_nm": {"ε1": -7.5, "ε2": 4.1}, "interband_ε2": {"0.5 eV": 90, "0.75 eV": 45, "1 eV": 23, "1.25 eV": 14, "1.5 eV": 7.5, "2 eV": 3.9, "3 eV": 2.3, "5 eV": 2.2}, "plasmonic_quality_−ε1/ε2_at_633_nm": 1.8, "colour_CIELAB": {"L*": 86, "a*": -1, "b*": 12, "C*": 12}, "sunlight_absorbed_by_an_opaque_piece_percent": 28, "daylight_through_a_10_nm_film_percent": 64, "width_of_hyperbolic_range_eV": 0.0, "absorption_of_a_small_sphere_in_water_um2_per_um3": {"400 to 700 nm": 69, "700 to 1350 nm": 5.4}, "mean_interband_ε2_from_800_to_2500_nm": 31}, "structure": {"cell": {"a": 6.629, "b": 7.964, "c": 17.616}, "sites": [["Sr", "4i", 0, 0, 0.2021], ["Ca", "4g", 0, 0.2307, 0], ["Ca", "4j", 0.5, 0, 0.3389], ["Ca", "8l", 0, 0.2485, 0.3955], ["Pd", "4f", 0.2886, 0.5, 0]], "relaxed_in": "r²SCAN", "starting_structure": "a calculated one from the Alexandria database"}, "ground_state": {"method": "r²SCAN", "program": "dft", "energy_above_hull_meV_per_atom": 61, "magnetic_order": "none"}, "notes_on_the_results": {"notes": ["The free electrons' plasma energy is 2.65 eV (2.8 along a, 2.7 along b and 2.5 along c). The plasmon is given for light polarised along a, where the crystal conducts best. With the transitions between bands, the lowest plasmon lies at 4.48 eV, where that polarisation's ε₁ rises through zero and ε₂, with the free electrons' part, is 1.7. By axis, the lowest plasmons are: 4.48 eV along a, none under 8 eV (a zero at 3.39 eV is too damped) along b and 4.75 eV along c.", "Up to 8 eV, the mean ε₂ of the transitions between bands has local peaks of 3.0 at 4.1 eV and 2.9 at 5.6 eV. For light polarised along a, the ε₂ of the transitions between bands is already over 1 at 0.3 eV, the lowest energy that is looked at, so no onset is given. It is over 1 at the plasmon, so no clear window, in which it would stay under 1, opens there.", "At 633 nm, by axis, ε is −6.5 + 4.5i along a, −7.0 + 4.1i along b and −8.9 + 3.7i along c. Depending on the polarisation, it reflects 68% along a, 72% along b and 80% along c, a contrast of 11 points by the unrounded values.", "Between 0.5 and 5 eV, a small sphere of it in water absorbs with its most prominent peak at 2.73 eV, where its cross-section for each volume is 107 μm² per μm³ and ε is −2.9 + 2.3i for the polarisation that absorbs most. The sphere's plasmon needs ε₁ near −3.5 and a small ε₂.", "From 4.49 eV to 5.20 eV, ε₁ is negative for one polarisation and positive for another, and that is the widest of several such stretches. But to count as hyperbolic it has to be larger in size than ε₂ in both, and no such range is 0.05 eV wide. Within that stretch it comes nearest at 4.83 eV, where ε is 0.37 + 1.9i along a, −0.48 + 2.5i along b and 0.09 + 2.0i along c."]}, "run_times": {"this_property": ["r²SCAN single point with independent-particle optics (12 atoms, 144 k-points, 251 bands, k·p interpolation between the k-points): 2.5 min on 4 vCPUs (AMD EPYC)."]}}